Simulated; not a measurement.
{"formula": "Sr2Rh3PdGa4", "space_group": "P-4m2", "property": "relaxed structure and formation energy", "method": {"name": "r²SCAN", "program": "dft", "known_error": "On alloys and other crystals with few anions or none in our tests, it missed measured formation enthalpies by 0.05 eV per atom and volumes by 1.5% on average. Its competing phases and elements may have used any of our builds. Put on one zero, their energies agreed within 0.13 meV per atom in nine of ten, but about one magnetic run in fifty ended in another state."}, "notes": ["A learned potential took the relaxation's first steps, and DFT finished it. No distortion of lower symmetry was looked for, except any that an order of spins or orbitals brings, so the crystal may be unstable against one.", "The hull is built from a list of measured and predicted phases of these elements, in the same method. Most of those were relaxed by a learned potential and then loosely by DFT, which in a few left the potential's cell as it was.", "In our tests the cohesive energies of 22 transition metals missed by 0.4 eV per atom on average, and a compound carries its elements' errors in proportion.", "The states at the Fermi level are averaged over about 0.1 eV.", "A label such as Rh1 counts that element's sites, in the structure's order.", "Our list of phases has no other structure of this formula, so none was compared."], "structure": {"cell": {"a": 4.323, "c": 10.22}, "sites": [["Sr", "2g", 0, 0.5, 0.2471], ["Rh", "1a", 0, 0, 0], ["Rh", "2g", 0, 0.5, 0.6249], ["Pd", "1b", 0.5, 0.5, 0], ["Ga", "1c", 0.5, 0.5, 0.5], ["Ga", "1d", 0, 0, 0.5], ["Ga", "2g", 0, 0.5, 0.873]], "relaxed_in": "r²SCAN", "before_relaxation": {"source": "a calculated one from the Alexandria database", "space_group": "P-4m2", "cell": {"a": 4.348, "c": 10.367}, "sites": [["Sr", "2g", 0, 0.5, 0.2475], ["Rh", "1a", 0, 0, 0], ["Rh", "2g", 0, 0.5, 0.6267], ["Pd", "1b", 0.5, 0.5, 0], ["Ga", "1c", 0.5, 0.5, 0.5], ["Ga", "1d", 0, 0, 0.5], ["Ga", "2g", 0, 0.5, 0.8725]]}}, "values": {"formation_energy_eV_per_atom": -0.736, "energy_above_hull_meV_per_atom": 33, "cohesive_energy_eV_per_atom": 4.27, "band_gap_eV": 0.0, "states_at_fermi_level_per_eV_per_atom": 0.39, "unenhanced_sommerfeld_coefficient_mJ_per_K2_per_mol_of_atoms": 0.91, "density_g_per_cm3": 7.56, "volume_Å3_per_atom": 19.1, "magnetic_order": "none", "dimensions_of_bonding": 3, "is_polar": false, "nearest_neighbours_Å": {"Rh–Ga": 2.51, "Pd–Ga": 2.52, "Sr–Ga": 3.29}, "neighbours": {"Sr": "8 Ga (4 at 3.29 and 4 at 3.37 Å), 6 Rh (2 at 3.32 and 4 at 3.33 Å) and 2 Pd at 3.32 Å", "Rh1": "4 Ga at 2.52 Å, 4 Pd at 3.06 Å and 4 Sr at 3.32 Å [distorted cuboctahedron]", "Rh2": "5 Ga (4 at 2.51 and 1 at 2.53 Å) and 4 Sr at 3.33 Å", "Pd": "4 Ga at 2.52 Å, 4 Rh at 3.06 Å and 4 Sr at 3.32 Å [distorted cuboctahedron]", "Ga1 and Ga2": "4 Rh at 2.51 Å, 4 Ga at 3.06 Å and 4 Sr at 3.37 Å", "Ga3": "3 Rh (2 at 2.52 and 1 at 2.53 Å), 2 Pd at 2.52 Å and 4 Sr at 3.29 Å"}, "shortest_distances_of_other_pairs_Å": {"Rh–Rh": 3.98}, "lowest_mixture_of_other_formulas": [{"formula": "SrRh2Ga2", "space_group": "Fddd", "share_of_atoms": 0.75, "formation_energy_eV_per_atom": -0.768, "structure_is_from": "the Materials Project"}, {"formula": "SrPd3Ga2", "space_group": "P6/mmm", "share_of_atoms": 0.2, "formation_energy_eV_per_atom": -0.812, "structure_is_from": "OQMD"}, {"formula": "SrGa2", "space_group": "P6/mmm", "share_of_atoms": 0.05, "formation_energy_eV_per_atom": -0.602, "structure_is_from": "the Materials Project"}], "energy_above_that_mixture_meV_per_atom": 33}, "notes_on_the_results": {"notes": ["The formation energy is relative to fcc Sr (ferromagnetic in r²SCAN, unlike the real metal; the moments lower that metal by about 8 meV per Sr atom), fcc Rh, fcc Pd (ferromagnetic in r²SCAN, unlike the real metal; the moments lower that metal by about 10 meV per Pd atom) and α-Ga.", "No lower state came from starting with parallel or opposed spins."]}, "run_times": {"relaxation_and_ground_state": ["The learned potential PET-MAD, first guess at the structure, which DFT may not use (10 atoms): 15 s on 4 vCPUs (AMD EPYC).", "r²SCAN single point, 8 runs (10 atoms): from 12 s (196 k-points, light settings) to 43 s (192 k-points, spin-polarised, light settings) on 4 vCPUs (AMD EPYC), summing to 3.0 min.", "r²SCAN single point, 4 runs (20 atoms, spin-polarised, light settings): from 20 s (98 k-points) to 33 s (96 k-points) on 16 vCPUs (AMD EPYC), summing to 99 s.", "r²SCAN relaxation (10 atoms, 196 k-points, 4 steps): 27 s on 4 vCPUs (AMD EPYC).", "r²SCAN single point with band energies (10 atoms, 256 k-points, bands at 126 k-points): 15 s on 16 vCPUs (AMD EPYC).", "Together these used 45 vCPU-minutes."]}}